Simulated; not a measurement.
{"formula": "Ni3B7O13I", "space_group": "F-43c", "property": "band gap and magnetic moments under pressure", "method": {"name": "r²SCAN+U (U = 2.4 eV on Ni), from cells of slightly less and more volume with the shape and atoms relaxed, at 0 K", "program": "dft", "known_error": "In our tests of r²SCAN on nine mostly stiff crystals without moments, the gap's dE/d ln V was on average 1.0 eV from the measured one and its dE/dP 7 meV per GPa, though a soft crystal's error per GPa can be many times that, and those tests say nothing of a magnet's slopes."}, "notes": ["The slopes leave out spin–orbit coupling, which can change them.", "The remaining notes are on the crystal's structure and ground state.", "In our tests on oxides of divalent Mn or Ni, the gap in r²SCAN with a U was mostly too narrow, by up to 1.8 eV.", "With spin–orbit coupling a gap in r²SCAN+U is usually too narrow, so it needn't be nearer the real one than the gap without.", "r²SCAN+U can choose the wrong magnetic order, or give one to a crystal that really has none."], "caution": "The crystal's structure or ground state is in some doubt; see the notes after the results.", "structure": {"cell": {"a": 12.051}, "sites": [["Ni", "24c", 0, 0.25, 0.25], ["B", "24d", 0.25, 0, 0], ["B", "32e", 0.0801, 0.0801, 0.0801], ["O", "8a", 0, 0, 0], ["O", "96h", 0.0183, 0.0977, 0.1799], ["I", "8b", 0.25, 0.25, 0.25]], "relaxed_in": "r²SCAN+U (U = 2.4 eV on Ni)", "starting_structure": "a calculated one from the Materials Project"}, "values": {"gap_slope_with_pressure_meV_per_GPa": 11.0, "gap_slope_with_log_volume_eV": -1.9, "least_direct_gap_slope_with_log_volume_eV": -1.83, "log_moment_slope_with_log_volume": 0.05, "hydrostatic_bulk_modulus_GPa": 172}, "ground_state": {"method": "r²SCAN+U", "program": "dft", "energy_above_hull_meV_per_atom": 0, "band_gap_eV": 3.12, "band_gap_with_spin_orbit_eV": 2.94, "magnetic_order": "antiferromagnetic"}, "notes_on_the_results": {"notes": ["With 2% less and more volume (steps of 0.02 in ln V), and the shape and atoms relaxed, in the same magnetic order, the pressure changes by +3.59 and −3.30 GPa, which is a bulk modulus of 172 GPa.", "The r²SCAN+U gap changes by +35 meV when squeezed and by −41 meV when stretched, so dE/d ln V is −1.90 eV and dE/dP is 11.0 meV per GPa.", "The least direct gap changes by +33 meV when squeezed and by −40 meV when stretched, so its dE/d ln V is −1.83 eV and its dE/dP is 10.6 meV per GPa.", "The integral of the spin density's size, which is 0.25 μB per atom, changes by −0.10% when squeezed and by +0.10% when stretched, so d ln m/d ln V is 0.05.", "The remaining notes are on the crystal's structure and ground state.", "The ground state's band edges weren't searched for again with spin–orbit coupling, so its gap with that may be too wide."]}, "run_times": {"this_property": ["r²SCAN+U relaxation in a fixed cell, 5 runs (48 atoms, 5×5×5 k-mesh, spin-polarised): from 2.6 min (4 steps) to 4.6 min (7 steps) on 16 vCPUs (AMD EPYC), summing to 17 min.", "r²SCAN+U single point with band energies, 3 runs (48 atoms, 5×5×5 k-mesh, spin-polarised): from 77 s (bands at 33 k-points) to 98 s (bands at 31 k-points) on 16 vCPUs (AMD EPYC), summing to 4.4 min.", "Together these used 5.8 vCPU-hours."]}}